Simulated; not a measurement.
{"formula": "Bi5O7F", "space_group": "C2/m", "property": "effective masses", "method": {"name": "r²SCAN+rVV10 without spin–orbit coupling or phonons, as the bare bands' conductivity masses, averaged over each edge's carriers at 300 K", "program": "The DFT code and BoltzTraP2 26.3.1", "known_error": "We have no test on bands as narrow as its holes', whose masses depend strongly on the functional, and whose real carriers often hop as small polarons, while in our tests the electrons' masses of 12 semiconductors were 8% off HSE06's."}, "notes": ["A carrier's mass is the harmonic mean over directions.", "The distance to the next band is the least at one k-point, among the states within 0.1 eV of the edge.", "Spin–orbit coupling on its heavy atoms can change the masses markedly.", "Values are capped at 50 mₑ. A heavier mass is only rough, and the interpolation's noise can make it far too light.", "Coordinates of k are in the reciprocal axes of the conventional cell.", "The remaining notes are on the crystal's structure and ground state.", "Without spin–orbit coupling, a wide gap in r²SCAN+rVV10 of an oxide of Bi is typically within about 10% of the measured edge of absorption.", "With spin–orbit coupling a gap in r²SCAN+rVV10 is usually too narrow, so it needn't be nearer the real one than the gap without."], "caution": "Some of these results are doubtful; see the notes after them.", "structure": {"cell": {"a": 18.695, "b": 4.048, "c": 13.233, "beta": 117.39}, "sites": [["Bi", "4i", 0.0196, 0, 0.2698], ["Bi", "4i", 0.1095, 0, 0.071], ["Bi", "4i", 0.2139, 0, 0.8522], ["Bi", "4i", 0.2902, 0, 0.6444], ["Bi", "4i", 0.3991, 0, 0.4705], ["O", "4i", 0.0669, 0, 0.4501], ["O", "4i", 0.1258, 0, 0.2455], ["O", "4i", 0.1792, 0, 0.6779], ["O", "4i", 0.2308, 0, 0.085], ["O", "4i", 0.2807, 0, 0.4524], ["O", "4i", 0.333, 0, 0.8639], ["O", "4i", 0.4331, 0, 0.6604], ["F", "4i", 0.4646, 0, 0.0937]], "relaxed_in": "r²SCAN+rVV10", "starting_structure": "a calculated one from the Alexandria database"}, "values": {"electron_mass_mₑ": 1.1, "electron_masses_by_direction_mₑ": {"along b": 0.62, "at 16° from [10−1]": 0.98, "at 6° from [101]": 5.4}, "electron_mass_within_layers_mₑ": 1.0, "electron_density_of_states_mass_mₑ": 1.8, "effective_density_of_conduction_states_at_300_K_per_cm3": 5.9e+19, "conduction_bottom_at": "Γ", "distance_to_the_next_conduction_band_eV": 0.12, "hole_mass_mₑ": 3.4, "hole_masses_by_direction_mₑ": {"along b": 1.1, "at 7° from c": "over 50", "at 7° from the normal to the bc plane": "over 50"}, "hole_mass_within_layers_mₑ": 2.3, "hole_density_of_states_mass_mₑ": 9.0, "effective_density_of_valence_states_at_300_K_per_cm3": 6.8e+20, "valence_top_at": "near k = (0.17, 0.4, −0.44)", "distance_to_the_next_valence_band_eV": 0.1}, "ground_state": {"method": "r²SCAN+rVV10", "program": "dft", "energy_above_hull_meV_per_atom": 72, "magnetic_order": "none"}, "notes_on_the_results": {"notes": ["Holes, whose edge lies at a point near k = (0.17, 0.4, −0.44): 1.14 mₑ along b, 110 at 7° from c and 380 at 7° from the normal to the bc plane, with a harmonic mean of 3.36. Within the layers the mass runs from 1.14 mₑ along b to 180 at 16° from the normal to the ab plane, with a harmonic mean of 2.26, or 2.22 with the heavier counted as 50. Their density-of-states mass, with all bands and valleys, is 9.01 mₑ. At the edge's own wavevector, the next band lies 0.15 eV lower. Among the states within 0.1 eV of the edge, that vertical distance falls to about 0.10 eV.", "With spin–orbit coupling the conduction bottom is at a point near k = (0.17, 0, 0.12), so the electrons' masses may differ from these.", "The remaining notes are on the crystal's structure and ground state.", "Another structure of this formula, one from the Materials Project in space group Ibca, lies 26 meV per atom below the crystal."]}, "run_times": {"this_property": ["r²SCAN+rVV10 single point with band energies, 5 runs (26 atoms, 24 k-points): from 8 s (bands at 36 k-points) to 2.3 min (bands at 268 k-points) on 16 vCPUs, summing to 4.5 min.", "r²SCAN+rVV10 single point with band energies (26 atoms, 24 k-points, bands at 2 k-points): 20 s on 4 vCPUs (Intel Xeon).", "BoltzTraP2, band interpolation and Boltzmann transport (26 atoms, 7 bands, 528 irreducible k-points): 6 s on 4 vCPUs (AMD EPYC).", "Together these used 75 vCPU-minutes."]}}